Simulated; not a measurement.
{"formula": "Sc6NiZn5", "space_group": "Cmmm", "property": "relaxed structure and formation energy", "method": {"name": "r²SCAN", "program": "dft", "known_error": "On alloys and other crystals with few anions or none in our tests, it missed measured formation enthalpies by 0.05 eV per atom and volumes by 1.5% on average. Its competing phases and elements may have used any of our builds. Put on one zero, their energies agreed within 0.13 meV per atom in nine of ten, but about one magnetic run in fifty ended in another state."}, "notes": ["A learned potential took the relaxation's first steps, and DFT finished it. No distortion of lower symmetry was looked for, except any that an order of spins or orbitals brings, so the crystal may be unstable against one.", "The hull is built from a list of measured and predicted phases of these elements, in the same method. Most of those were relaxed by a learned potential and then loosely by DFT, which in a few left the potential's cell as it was.", "In our tests the cohesive energies of 22 transition metals missed by 0.4 eV per atom on average, and a compound carries its elements' errors in proportion.", "The states at the Fermi level are averaged over about 0.1 eV.", "A label such as Sc1 counts that element's sites, in the structure's order.", "The formation energy is relative to hcp Sc (ferromagnetic in r²SCAN, unlike the real metal; the moments lower that metal by about 40 meV per Sc atom), ferromagnetic fcc Ni and hcp Zn.", "Our list of phases has no other structure of this formula, so none was compared."], "values": {"formation_energy_eV_per_atom": -0.412, "energy_above_hull_meV_per_atom": 6, "cohesive_energy_eV_per_atom": 3.43, "band_gap_eV": 0.0, "states_at_fermi_level_per_eV_per_atom": 0.64, "unenhanced_sommerfeld_coefficient_mJ_per_K2_per_mol_of_atoms": 1.5, "density_g_per_cm3": 5.05, "volume_Å3_per_atom": 17.96, "magnetic_order": "none", "dimensions_of_bonding": 3, "is_polar": false, "nearest_neighbours_Å": {"Sc–Ni": 2.78, "Sc–Zn": 2.82}, "neighbours": {"Sc1": "2 Ni at 2.82 Å, 6 Zn (2 at 2.87, 2 at 2.90 and 2 at 2.92 Å) and 6 Sc (1 at 3.18, 4 at 3.25 and 1 at 3.44 Å)", "Sc2": "1 Ni at 2.78 Å, 7 Zn at 2.82 to 2.90 Å and 6 Sc at 3.23 to 3.39 Å", "Ni": "8 Sc (4 at 2.78 and 4 at 2.82 Å) and 6 Zn (2 at 3.31 and 4 at 3.34 Å)", "Zn1": "8 Sc (4 at 2.82 and 4 at 2.90 Å), 2 Ni at 3.31 Å and 4 Zn at 3.32 Å", "Zn2": "8 Sc (6 at 2.84 and 2 at 2.87 Å) and 4 Zn (2 at 3.21 and 2 at 3.31 Å)", "Zn3": "8 Sc (4 at 2.88, 2 at 2.90 and 2 at 2.92 Å) and 6 Zn (2 at 3.25, 2 at 3.31 and 2 at 3.32 Å)"}, "lowest_mixture_of_other_formulas": [{"formula": "ScZn", "space_group": "Pm-3m", "share_of_atoms": 0.667, "formation_energy_eV_per_atom": -0.407, "structure_is_from": "the Materials Project"}, {"formula": "Sc2NiZn", "space_group": "P4/mmm", "share_of_atoms": 0.333, "formation_energy_eV_per_atom": -0.438, "structure_is_from": "Alexandria"}], "energy_above_that_mixture_meV_per_atom": 6}, "structure": {"cell": {"a": 4.666, "b": 13.962, "c": 6.614}, "sites": [["Sc", "4k", 0, 0, 0.2401], ["Sc", "8n", 0, 0.3381, 0.2444], ["Ni", "2b", 0.5, 0, 0], ["Zn", "2c", 0.5, 0, 0.5], ["Zn", "4i", 0, 0.171, 0], ["Zn", "4j", 0, 0.169, 0.5]], "relaxed_in": "r²SCAN", "before_relaxation": {"source": "a calculated one from the Alexandria database", "space_group": "Cmmm", "cell": {"a": 4.702, "b": 14.071, "c": 6.656}, "sites": [["Sc", "4k", 0, 0, 0.2407], ["Sc", "8n", 0, 0.3381, 0.2451], ["Ni", "2b", 0.5, 0, 0], ["Zn", "2c", 0.5, 0, 0.5], ["Zn", "4i", 0, 0.1714, 0], ["Zn", "4j", 0, 0.1687, 0.5]]}}, "notes_on_the_results": {"notes": ["The relaxed crystal is itself among the listed phases, one from Alexandria.", "No lower state came from starting with parallel spins."]}, "run_times": {"relaxation_and_ground_state": ["The learned potential PET-OMat, first guess at the structure, which DFT may not use (12 atoms): 9 s on 4 vCPUs (AMD EPYC).", "r²SCAN single point, 4 runs (12 atoms): from 12 s (144 k-points, light settings) to 27 s (144 k-points, spin-polarised, light settings) on 4 vCPUs (AMD EPYC), summing to 79 s.", "r²SCAN single point (12 atoms, 432 k-points): 9 s on 16 vCPUs (AMD EPYC).", "r²SCAN relaxation (12 atoms, 200 k-points, 4 steps): 11 s on 16 vCPUs (AMD EPYC).", "r²SCAN single point with band energies (12 atoms, 192 k-points, bands at 188 k-points): 14 s on 16 vCPUs (AMD EPYC).", "Together these used 15 vCPU-minutes."]}}